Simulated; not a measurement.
{"film": "amorphous ZrSiO₄", "gas": "NH₃", "bond": "Zr–O", "reaction": "Zr–O + NH₃ → Zr–NH₂ + H–O", "method": "Plane-wave PAW DFT in VASP 6.6.1, at Γ, in fixed periodic cells with one molecule and no spin. The learned potential PET-MAD, with D3(BJ), proposed paths from each bond's roomiest sides, chose the bonds that DFT repeats, and chose the optimiser's steps. r²SCAN+rVV10 converged every minimum and saddle on its own forces at 400 eV, and relaxed down both sides of each saddle. Vibrations, and the energies that an outcome or a doubt quotes, are also at those settings. The other energies are single points at those structures, at 600 eV and with harder PAW datasets for most non-metals, in r²SCAN+rVV10, r²SCAN, rev-vdW-DF2 and PBE0-D3(BJ), of which the last three may prefer other structures. The top and the products were also tried as a triplet and with opposed spins, in r²SCAN+rVV10.", "cells": "The film is modelled by 6 periodic cells, with no surface, which were chosen from 8 for a low energy, a wide gap and few dangling bonds. First the learned potential PET-MAD-S 1.6 quenched them from the melt at a median of about 70 K/ps, with springs to keep hot anions from pairing. r²SCAN, in an earlier build of our DFT code, then aged each by keeping whichever of over 100 local disturbances lowered it, and r²SCAN+rVV10 relaxed it to zero stress. This record uses 3 of them, with their atoms relaxed again in VASP.", "atoms_in_a_cell": {"O": 72, "Si": 18, "Zr": 18}, "check_against_measurements": "These reactions missed our check against the literature, which is thin, and covers only H₂O and H₂ at Si–O, Ge–O, Si–Si and Si–N. With zero-point energies, r²SCAN+rVV10's lowest energies of reaction were 0.5 to 1.6 eV under four measured enthalpies, in silica, a sodium silicate and amorphous silicon, with one sign right. That mean error of 1.1 eV, or 530% of their size, misses both our first mark of 35% and the looser 0.3 eV that replaced it. Looking afterwards, we found each measured value between our lowest and typical ones, so these quickly made cells' most strained bonds are probably weaker than those that such measurements see. Only two of three measured orders were right, as H₂ came out harder to free from silicon than from its nitride. Two barriers met their mark of 25% on average, which says little: H₂'s release from silicon was 36% too high, and SiO₂'s typical barrier for H₂O matched a value that a model only extrapolates from the growth of cracks.", "known_errors": "In 14 such reactions of small molecules, all four functionals put the top too low against CCSD(T), by 0.16 to 0.23 eV on average (12 to 18%). So their agreement doesn't bound the error, and a rate may be 10³ to 10⁴ times too high at 25 °C, though tunnelling would raise the true one. Their energies of reaction were 0.03 to 0.05 eV off (4 to 8%). At 26 bonds in films, none of them a sulphide or selenide, our second DFT code agreed in r²SCAN+rVV10 to about 0.01 eV (1 to 2%). So did a 2×2×2 mesh, but for In₂O₃ and silicon's Si–Si, where it was 0.05 to 0.08 eV higher (3 to 13%). The search can miss the molecule's lowest pose near a bond, which leaves a barrier too low. The rest is by the learned potential. In a cell twice as wide, tops moved by 0.05 eV on average (3%) and products by 0.08 eV (13%), mostly down. The choice of random bonds leaves a typical value unsure by about 0.2 eV (11% of a top, and 27% of an energy of reaction), and a lowest value depends on these cells' few most strained bonds. The search is less sure in a film with a metal. In three of six such cases, twice the effort found a top or products 0.3 to 0.4 eV lower (about half the lowest values' mean size). It moved medians by up to 0.4 eV (45% of their mean size) for H₂O, and by up to 1.9 eV (160%) for HBr in Al₂O₃, so a large molecule's typical values in a dense film mean little.", "definitions": "The molecule H–Y splits across one of the film's bonds M–X, to give M–Y and X–H. Here M is Zr, X is O, and Y is the molecule's N. At a metal, Y usually ends among several cations, of which M is only one and needn't be the nearest, so a film's different bonds can give much the same products. Energies over the free gas include the strain of making room in a cell of fixed volume, which a surface would spare, and which can outweigh the bonds' own energies in a dense film or for a large molecule. The molecule reacts alone, inside the film. A second molecule, a surface, a charge or a radical can lower the barrier greatly. Other reactions, as where H goes to an atom that isn't bonded to M, weren't searched, and may be easier or end lower. These products too may lie lower once they have moved further apart. The top is the path's highest saddle, and the barrier counts from the lowest minimum found before it, which is usually the intact molecule near the bond or bound to M. Its way through the film to that minimum isn't included, and may be the slower step. The potential also proposed other forms of the molecule and of the products near the path's two ends, and the ways between those and the path weren't followed. The energy of reaction is that of the products' lowest form found. Where the film relaxed lower once the gas was taken away, energies count from that. Rates are for one bond, by harmonic transition-state theory, with no tunnelling or back reaction. Only the molecule, M, X and X's own H vibrate, none more softly than 60 cm⁻¹. A prefactor goes with the barrier as given, and so holds the zero-point term. The rate at 1 bar is the rate once there times the chance that a molecule is there, in equilibrium with an ideal gas, and free energies have each gas at 1 bar. The film needn't last at these temperatures.", "search": "The cells have 328 such bonds. The potential searched 24 at random, and 24 more whose tops or products were their cell's lowest in a quicker look at the rest. At the random ones it found a saddle at 17, products that didn't last at 5 and other bonds reacting too or instead at 2. Those counts aren't DFT's.", "summary_eV": {"the lowest top over the free gas": {"r²SCAN+rVV10": 0.02, "r²SCAN": 0.32, "rev-vdW-DF2": 0.24, "PBE0-D3(BJ)": -0.08, "note": "M and X stay bonded."}, "the barrier at the bond with the lowest top": {"r²SCAN+rVV10": 0.84, "r²SCAN": 0.85, "rev-vdW-DF2": 0.82, "PBE0-D3(BJ)": 0.79, "note": "M and X stay bonded."}, "the lowest energy of reaction": {"r²SCAN+rVV10": -0.77, "r²SCAN": -0.47, "rev-vdW-DF2": -0.52, "PBE0-D3(BJ)": -0.93, "note": "M and X stay bonded."}, "a typical top over the free gas": {"r²SCAN+rVV10": 2.02, "r²SCAN": 2.33, "rev-vdW-DF2": 2.12, "PBE0-D3(BJ)": 2.04, "note": "It's over 3 bonds. M and X stay bonded at 2 of them. A doubt at one of them: With the gas taken from the path's start, the film relaxes to a form 0.23 eV over its first, so energies over the bare film may be too high by as much, and the barrier off by as much."}, "a typical barrier": {"note": "None is given at a metal, where it would mostly measure dragging a bound molecule from another cation to a crowded bond."}, "a typical energy of reaction": {"r²SCAN+rVV10": 0.89, "r²SCAN": 1.2, "rev-vdW-DF2": 1.03, "PBE0-D3(BJ)": 0.88, "note": "It's over 3 bonds. M and X stay bonded at 2 of them. A doubt at one of them: With the gas taken from the path's start, the film relaxes to a form 0.23 eV over its first, so energies over the bare film may be too high by as much, and the barrier off by as much."}}, "methods_agree_on": {"the sign of the lowest energy of reaction": true, "the sign of a typical energy of reaction": true, "the order of the bonds' tops": true, "the order of their energies of reaction": true}, "bonds": [{"cell": 1, "atoms_M_and_X": [92, 63], "chosen_for": "a low top and low products", "outcome": "The path has one saddle. M and X stay bonded in the products.", "over_the_free_gas_and_the_bare_film_eV": {"before the top": {"r²SCAN+rVV10": -0.83, "r²SCAN": -0.52, "rev-vdW-DF2": -0.59, "PBE0-D3(BJ)": -0.87}, "top": {"r²SCAN+rVV10": 0.02, "r²SCAN": 0.32, "rev-vdW-DF2": 0.24, "PBE0-D3(BJ)": -0.08}, "products": {"r²SCAN+rVV10": -0.77, "r²SCAN": -0.47, "rev-vdW-DF2": -0.52, "PBE0-D3(BJ)": -0.93}}, "barrier_eV": {"r²SCAN+rVV10": 0.84, "r²SCAN": 0.85, "rev-vdW-DF2": 0.82, "PBE0-D3(BJ)": 0.79}, "r²SCAN+rVV10": {"zero-point_energies_to_add_eV": {"before the top": 0.15, "top": 0.0, "products": 0.11}, "top's_imaginary_wavenumber_with_the_rest_of_the_film_held_per_cm": 869, "bare_film": {"M's_neighbours_Å": "O 1.93, O 2.05, O 2.12, O 2.16, O 2.29, O 2.51, O 2.51", "X's_neighbours_Å": "Zr 1.93, Zr 1.98", "angles_at_X_from_M_degrees": [116], "distances_Å": {"M–X": 1.93}, "Bader_charges": {"M": 2.6, "X": -1.2}, "gap_at_Γ_eV": {"r²SCAN+rVV10": 4.34, "PBE0-D3(BJ)": 6.26}}, "before the top": {"distances_Å": {"M–X": 1.94, "M–Y": 2.33, "Y–H": 1.02, "X–H": 2.58}, "Bader_charges": {"M": 2.62, "X": -1.18, "Y": -1.3, "H": 0.48}, "Y's_neighbours_Å": "H 1.02, H 1.02, H 1.02, Zr 2.33", "other_bonds_changed": {"made": {"O–Zr": 1}, "parted": {"O–Zr": 2, "O–Zr(M)": 1}}, "gap_at_Γ_eV": {"r²SCAN+rVV10": 4.27, "PBE0-D3(BJ)": 6.18}}, "top": {"distances_Å": {"M–X": 2.05, "M–Y": 2.45, "Y–H": 1.32, "X–H": 1.16}, "Bader_charges": {"M": 2.64, "X": -1.24, "Y": -1.41, "H": 0.58}, "other_bonds_changed": {"made": {"Zr–N(Y)": 1}, "parted": {"O–Zr(M)": 1}}, "gap_at_Γ_eV": {"r²SCAN+rVV10": 4.17, "PBE0-D3(BJ)": 6.05}}, "products": {"distances_Å": {"M–X": 2.12, "M–Y": 2.2, "Y–H": 2.56, "X–H": 1.0}, "Bader_charges": {"M": 2.64, "X": -1.31, "Y": -1.38, "H": 0.68}, "Y's_neighbours_Å": "H 1.02, H 1.02, Zr 2.20, Zr 2.30", "other_bonds_changed": {"made": {"Zr–N(Y)": 1}, "parted": {"O–Zr": 2, "O–Zr(M)": 1}}, "gap_at_Γ_eV": {"r²SCAN+rVV10": 4.13, "PBE0-D3(BJ)": 6.01}}, "atoms_about_M_at_the_top_Å": "Zr(M) 0.00 0.00 0.00; O(X) -0.63 -1.92 0.33; O -0.10 0.09 2.05; O -0.74 1.94 0.39; H(H) -0.08 -2.04 -0.68; O 0.23 1.00 -1.91; O -2.02 0.22 -0.85; O 2.30 -0.47 0.50; N(Y) 0.18 -1.55 -1.89; O 1.70 1.89 0.30; H 1.13 -1.37 -2.23; Zr -1.39 -0.11 -2.86; H -0.06 -2.48 -2.28; O -2.54 -1.00 2.03; O 1.80 -3.01 0.43; Zr -1.94 -3.04 1.25; O -3.51 -2.15 0.02; O -0.35 -4.48 0.83; O -0.91 -1.56 -4.27", "rates": {"25 °C": {"log10_prefactor_per_s": 15.1, "log10_rate_once_there_per_s": 0.9, "log10_rate_at_1_bar_per_s": 0.9, "its_range_over_the_methods": [-0.6, 1.7], "free_energy_of_reaction_eV": -0.19}, "400 °C": {"log10_prefactor_per_s": 13.8, "log10_rate_once_there_per_s": 7.4, "log10_rate_at_1_bar_per_s": 4.5, "its_range_over_the_methods": [2.2, 5.2], "free_energy_of_reaction_eV": 0.47}, "900 °C": {"log10_prefactor_per_s": 13.4, "log10_rate_once_there_per_s": 9.7, "log10_rate_at_1_bar_per_s": 4.7, "its_range_over_the_methods": [3.4, 5.1], "free_energy_of_reaction_eV": 1.3}}}}, {"cell": 1, "atoms_M_and_X": [93, 46], "chosen_for": "being typical", "outcome": "The path has one saddle. The barrier counts from another minimum of the molecule's, which lies 1.16 eV under the path's start. M and X stay bonded in the products.", "over_the_free_gas_and_the_bare_film_eV": {"before the top": {"r²SCAN+rVV10": 0.14, "r²SCAN": 0.45, "rev-vdW-DF2": 0.35, "PBE0-D3(BJ)": 0.13}, "top": {"r²SCAN+rVV10": 1.88, "r²SCAN": 2.18, "rev-vdW-DF2": 2.06, "PBE0-D3(BJ)": 1.86}, "products": {"r²SCAN+rVV10": 1.01, "r²SCAN": 1.3, "rev-vdW-DF2": 1.25, "PBE0-D3(BJ)": 0.96}}, "barrier_eV": {"r²SCAN+rVV10": 1.74, "r²SCAN": 1.73, "rev-vdW-DF2": 1.71, "PBE0-D3(BJ)": 1.72}, "r²SCAN+rVV10": {"zero-point_energies_to_add_eV": {"before the top": 0.15, "top": 0.01, "products": 0.14}, "top's_imaginary_wavenumber_with_the_rest_of_the_film_held_per_cm": 847, "bare_film": {"M's_neighbours_Å": "O 1.99, O 2.10, O 2.15, O 2.15, O 2.19, O 2.25", "X's_neighbours_Å": "Zr 1.99, Zr 2.07, Zr 2.12", "angles_at_X_from_M_degrees": [107, 119], "distances_Å": {"M–X": 1.99}, "Bader_charges": {"M": 2.68, "X": -1.3}, "gap_at_Γ_eV": {"r²SCAN+rVV10": 4.34, "PBE0-D3(BJ)": 6.26}}, "before the top": {"distances_Å": {"M–X": 2.08, "M–Y": 2.24, "Y–H": 1.02, "X–H": 3.91}, "Bader_charges": {"M": 2.66, "X": -1.31, "Y": -1.32, "H": 0.44}, "Y's_neighbours_Å": "H 1.02, H 1.02, H 1.03, Zr 2.24", "other_bonds_changed": {"made": {"O–Zr": 2, "O–Zr(M)": 1}, "parted": {"O–Zr(M)": 1, "O–Zr": 1}}, "gap_at_Γ_eV": {"r²SCAN+rVV10": 3.97, "PBE0-D3(BJ)": 5.86}}, "top": {"distances_Å": {"M–X": 2.21, "M–Y": 2.38, "Y–H": 1.34, "X–H": 1.14}, "Bader_charges": {"M": 2.63, "X": -1.34, "Y": -1.45, "H": 0.58}, "other_bonds_changed": {"made": {"O–Zr(M)": 1, "O–Zr": 1, "Zr–N(Y)": 1}, "parted": {"O–Zr(M)": 1, "O–Zr": 3}}, "gap_at_Γ_eV": {"r²SCAN+rVV10": 4.07, "PBE0-D3(BJ)": 5.96}}, "products": {"distances_Å": {"M–X": 2.23, "M–Y": 2.22, "Y–H": 2.57, "X–H": 1.01}, "Bader_charges": {"M": 2.66, "X": -1.36, "Y": -1.41, "H": 0.64}, "Y's_neighbours_Å": "H 1.02, H 1.03, Zr 2.22, Zr 2.28", "other_bonds_changed": {"made": {"O–Zr(M)": 1, "O–Zr": 1, "Zr–N(Y)": 1}, "parted": {"O–Zr(M)": 1, "O–Zr": 3}}, "gap_at_Γ_eV": {"r²SCAN+rVV10": 4.16, "PBE0-D3(BJ)": 6.06}}, "atoms_about_M_at_the_top_Å": "Zr(M) 0.00 0.00 0.00; O -0.04 1.84 0.69; O 1.01 -0.53 1.65; H(H) -1.71 -0.19 -1.16; O 1.80 -0.51 -1.11; O(X) -2.07 0.63 -0.46; O -1.39 -1.18 1.28; N(Y) -1.10 -1.26 -1.69; O 0.19 1.04 -2.24; H -0.27 -1.85 -1.67; H -1.05 -0.78 -2.59; Si 1.80 0.77 -2.24; Zr -2.05 2.56 0.40; Zr -3.41 -0.73 0.59; O -2.99 0.94 1.92; O -0.97 -3.60 -0.72; O -1.72 3.31 -1.34; O -3.66 -1.06 -1.51; O -2.60 0.98 -3.15; Zr -2.67 -3.03 -1.57; Si -3.84 0.31 -2.45; O -0.90 -2.56 -3.87; O -4.66 1.27 -1.44", "rates": {"25 °C": {"log10_prefactor_per_s": 14.8, "log10_rate_once_there_per_s": -14.5, "log10_rate_at_1_bar_per_s": -27.2, "its_range_over_the_methods": [-32.3, -26.9], "free_energy_of_reaction_eV": 1.63}, "400 °C": {"log10_prefactor_per_s": 13.6, "log10_rate_once_there_per_s": 0.6, "log10_rate_at_1_bar_per_s": -9.7, "its_range_over_the_methods": [-12.0, -9.5], "free_energy_of_reaction_eV": 2.32}, "900 °C": {"log10_prefactor_per_s": 13.3, "log10_rate_once_there_per_s": 5.8, "log10_rate_at_1_bar_per_s": -3.6, "its_range_over_the_methods": [-4.9, -3.5], "free_energy_of_reaction_eV": 3.19}}}}, {"cell": 2, "atoms_M_and_X": [93, 50], "chosen_for": "being typical", "outcome": "The path has one saddle. The barrier counts from another minimum of the molecule's, which lies 0.32 eV under the path's start. The molecule rests on another atom than M, and the barrier includes its move from there, where it may split more easily. M and X stay bonded in the products.", "over_the_free_gas_and_the_bare_film_eV": {"before the top": {"r²SCAN+rVV10": -1.16, "r²SCAN": -0.89, "rev-vdW-DF2": -1.05, "PBE0-D3(BJ)": -1.11}, "top": {"r²SCAN+rVV10": 2.37, "r²SCAN": 2.69, "rev-vdW-DF2": 2.42, "PBE0-D3(BJ)": 2.41}, "products": {"r²SCAN+rVV10": 1.13, "r²SCAN": 1.46, "rev-vdW-DF2": 1.22, "PBE0-D3(BJ)": 1.16}}, "barrier_eV": {"r²SCAN+rVV10": 3.53, "r²SCAN": 3.58, "rev-vdW-DF2": 3.47, "PBE0-D3(BJ)": 3.53}, "r²SCAN+rVV10": {"zero-point_energies_to_add_eV": {"before the top": 0.11, "top": 0.09, "products": 0.1}, "top's_imaginary_wavenumber_with_the_rest_of_the_film_held_per_cm": 577, "bare_film": {"M's_neighbours_Å": "O 1.93, O 1.98, O 2.00, O 2.21, O 2.24, O 2.65", "X's_neighbours_Å": "Si 1.64, Zr 2.12, Zr 2.24", "angles_at_X_from_M_degrees": [106, 129], "distances_Å": {"M–X": 2.24}, "Bader_charges": {"M": 2.66, "X": -1.52}, "gap_at_Γ_eV": {"r²SCAN+rVV10": 4.21, "PBE0-D3(BJ)": 6.17}}, "before the top": {"distances_Å": {"M–X": 2.23, "M–Y": 4.66, "Y–H": 1.02, "X–H": 3.28}, "Bader_charges": {"M": 2.65, "X": -1.52, "Y": -1.23, "H": 0.44}, "Y's_neighbours_Å": "H 1.02, H 1.02, H 1.02, Zr 2.39", "other_bonds_changed": {"made": {"Zr–N(Y)": 1}}, "gap_at_Γ_eV": {"r²SCAN+rVV10": 4.19, "PBE0-D3(BJ)": 6.15}}, "top": {"distances_Å": {"M–X": 3.25, "M–Y": 2.34, "Y–H": 1.73, "X–H": 0.98}, "Bader_charges": {"M": 2.62, "X": -1.44, "Y": -1.5, "H": 0.6}, "other_bonds_changed": {"made": {"Zr–N(Y)": 1}}, "gap_at_Γ_eV": {"r²SCAN+rVV10": 4.12, "PBE0-D3(BJ)": 6.08}}, "products": {"distances_Å": {"M–X": 2.49, "M–Y": 2.32, "Y–H": 3.33, "X–H": 1.01}, "Bader_charges": {"M": 2.65, "X": -1.5, "Y": -1.5, "H": 0.68}, "Y's_neighbours_Å": "H 1.03, H 1.03, Zr 2.27, Zr 2.32", "other_bonds_changed": {"made": {"Zr–N(Y)": 1}}, "gap_at_Γ_eV": {"r²SCAN+rVV10": 4.2, "PBE0-D3(BJ)": 6.16}}, "atoms_about_M_at_the_top_Å": "Zr(M) 0.00 0.00 0.00; O -1.71 -0.81 0.12; O -0.62 0.79 -1.71; O 0.92 -1.80 0.26; O 2.03 0.12 -0.89; N(Y) 0.11 2.28 0.55; H(H) 1.57 1.45 0.98; H -0.60 2.63 -0.11; O 0.11 0.46 2.88; H -0.27 2.51 1.47; O(X) 2.17 1.72 1.71; O 1.80 2.58 -1.80; O -1.99 2.96 -0.99; Si 1.39 1.46 3.14; O 3.53 -0.72 1.37; Zr 2.01 3.56 0.26; Si 3.12 -0.78 2.95; O 2.62 0.64 3.82; O 0.80 2.78 3.82; O 3.98 3.18 0.40; O 2.09 4.54 1.96; O 3.85 3.26 3.59", "rates": {"25 °C": {"log10_prefactor_per_s": 12.3, "log10_rate_once_there_per_s": -47.3, "log10_rate_at_1_bar_per_s": -47.3, "its_range_over_the_methods": [-48.2, -46.3], "free_energy_of_reaction_eV": 1.7}, "400 °C": {"log10_prefactor_per_s": 12.0, "log10_rate_once_there_per_s": -14.5, "log10_rate_at_1_bar_per_s": -14.6, "its_range_over_the_methods": [-16.3, -14.5], "free_energy_of_reaction_eV": 2.36}, "900 °C": {"log10_prefactor_per_s": 11.8, "log10_rate_once_there_per_s": -3.3, "log10_rate_at_1_bar_per_s": -5.9, "its_range_over_the_methods": [-7.3, -5.9], "free_energy_of_reaction_eV": 3.19}}}}, {"cell": 2, "atoms_M_and_X": [95, 67], "chosen_for": "being typical", "outcome": "The path has one saddle. The barrier counts from another minimum of the molecule's, which lies 0.48 eV under the path's start. That minimum was found close by in another search, which may not be among these runs. The molecule rests on another atom than M, and the barrier includes its move from there, where it may split more easily. The products' lowest form is 0.91 eV under the path's own end. M and X are still bonded at the path's end, so any barrier to their parting isn't included.", "over_the_free_gas_and_the_bare_film_eV": {"before the top": {"r²SCAN+rVV10": -0.25, "r²SCAN": 0.06, "rev-vdW-DF2": -0.14, "PBE0-D3(BJ)": -0.2}, "top": {"r²SCAN+rVV10": 1.82, "r²SCAN": 2.12, "rev-vdW-DF2": 1.87, "PBE0-D3(BJ)": 1.85}, "products": {"r²SCAN+rVV10": 0.51, "r²SCAN": 0.84, "rev-vdW-DF2": 0.62, "PBE0-D3(BJ)": 0.53}}, "barrier_eV": {"r²SCAN+rVV10": 2.07, "r²SCAN": 2.06, "rev-vdW-DF2": 2.01, "PBE0-D3(BJ)": 2.05}, "r²SCAN+rVV10": {"zero-point_energies_to_add_eV": {"before the top": 0.17, "top": 0.02, "products": 0.13}, "top's_imaginary_wavenumber_with_the_rest_of_the_film_held_per_cm": 654, "bare_film": {"M's_neighbours_Å": "O 1.93, O 2.18, O 2.19, O 2.22, O 2.25, O 2.31, O 2.32", "X's_neighbours_Å": "Si 1.65, Zr 2.11, Zr 2.19", "angles_at_X_from_M_degrees": [102, 105], "distances_Å": {"M–X": 2.19}, "Bader_charges": {"M": 2.66, "X": -1.5}, "gap_at_Γ_eV": {"r²SCAN+rVV10": 4.21, "PBE0-D3(BJ)": 6.17}}, "before the top": {"distances_Å": {"M–X": 2.23, "M–Y": 3.52, "Y–H": 1.02, "X–H": 4.42}, "Bader_charges": {"M": 2.65, "X": -1.5, "Y": -1.29, "H": 0.47}, "Y's_neighbours_Å": "H 1.01, H 1.02, H 1.02, Zr 2.30", "other_bonds_changed": {"made": {"Zr–N(Y)": 1}}, "gap_at_Γ_eV": {"r²SCAN+rVV10": 4.2, "PBE0-D3(BJ)": 6.11}}, "top": {"distances_Å": {"M–X": 2.42, "M–Y": 2.39, "Y–H": 1.48, "X–H": 1.09}, "Bader_charges": {"M": 2.6, "X": -1.49, "Y": -1.48, "H": 0.64}, "other_bonds_changed": {"made": {"Zr–N(Y)": 1}, "parted": {"O–Zr(M)": 1}}, "gap_at_Γ_eV": {"r²SCAN+rVV10": 4.03, "PBE0-D3(BJ)": 5.88}}, "products": {"distances_Å": {"M–X": 3.72, "M–Y": 2.17, "Y–H": 2.8, "X–H": 0.98}, "Bader_charges": {"M": 2.59, "X": -1.49, "Y": -1.42, "H": 0.68}, "Y's_neighbours_Å": "H 1.02, H 1.02, Zr 2.17, Zr 2.24", "other_bonds_changed": {"made": {"O–Zr(M)": 1, "O–Si": 1, "Zr–N(Y)": 1}, "parted": {"O–Zr(M)": 1, "O–Zr": 1}}, "gap_at_Γ_eV": {"r²SCAN+rVV10": 4.02, "PBE0-D3(BJ)": 5.92}}, "atoms_about_M_at_the_top_Å": "Zr(M) 0.00 0.00 0.00; O -1.33 -0.98 -0.90; O -1.80 0.58 1.05; O 0.49 2.14 -0.50; O 1.47 -0.71 -1.55; H(H) 0.97 -1.79 1.09; O 0.89 1.08 1.87; N(Y) -0.32 -1.55 1.79; H -1.23 -1.10 1.74; O(X) 1.89 -1.31 0.75; H 0.08 -1.15 2.65; O -0.30 1.03 -2.73; Si 2.72 -1.34 -0.72; Zr 2.54 -0.12 2.51; O -2.70 -2.25 1.36; O 4.05 -0.46 -0.68; O 0.27 -4.15 0.66; O 3.01 -2.85 -1.09; Zr -1.37 -3.54 2.05; O 1.50 -1.00 3.93; O 0.74 -3.48 3.24; O 4.09 -1.49 2.36", "rates": {"25 °C": {"log10_prefactor_per_s": 15.0, "log10_rate_once_there_per_s": -20.0, "log10_rate_at_1_bar_per_s": -26.2, "its_range_over_the_methods": [-31.4, -26.2], "free_energy_of_reaction_eV": 1.11}, "400 °C": {"log10_prefactor_per_s": 13.6, "log10_rate_once_there_per_s": -1.9, "log10_rate_at_1_bar_per_s": -9.3, "its_range_over_the_methods": [-11.6, -9.3], "free_energy_of_reaction_eV": 1.78}, "900 °C": {"log10_prefactor_per_s": 13.2, "log10_rate_once_there_per_s": 4.4, "log10_rate_at_1_bar_per_s": -3.3, "its_range_over_the_methods": [-4.6, -3.3], "free_energy_of_reaction_eV": 2.61}}}, "doubts": ["Some of these results are doubtful; see the notes after them."], "notes_on_the_results": {"doubts": ["With the gas taken from the path's start, the film relaxes to a form 0.23 eV over its first, so energies over the bare film may be too high by as much, and the barrier off by as much."]}}, {"cell": 2, "atoms_M_and_X": [105, 31], "chosen_for": "a low top", "outcome": "The path has one saddle. M and X stay bonded in the products.", "over_the_free_gas_and_the_bare_film_eV": {"before the top": {"r²SCAN+rVV10": -1.24, "r²SCAN": -0.95, "rev-vdW-DF2": -1.05, "PBE0-D3(BJ)": -1.24}, "top": {"r²SCAN+rVV10": 0.04, "r²SCAN": 0.34, "rev-vdW-DF2": 0.21, "PBE0-D3(BJ)": 0.05}, "products": {"r²SCAN+rVV10": -0.43, "r²SCAN": -0.14, "rev-vdW-DF2": -0.25, "PBE0-D3(BJ)": -0.48}}, "barrier_eV": {"r²SCAN+rVV10": 1.28, "r²SCAN": 1.29, "rev-vdW-DF2": 1.27, "PBE0-D3(BJ)": 1.28}, "r²SCAN+rVV10": {"zero-point_energies_to_add_eV": {"before the top": 0.12, "top": -0.04, "products": 0.03}, "top's_imaginary_wavenumber_with_the_rest_of_the_film_held_per_cm": 587, "bare_film": {"M's_neighbours_Å": "O 1.98, O 1.99, O 2.13, O 2.16, O 2.22, O 2.39", "X's_neighbours_Å": "Zr 1.93, Zr 1.98", "angles_at_X_from_M_degrees": [103], "distances_Å": {"M–X": 1.98}, "Bader_charges": {"M": 2.68, "X": -1.16}, "gap_at_Γ_eV": {"r²SCAN+rVV10": 4.21, "PBE0-D3(BJ)": 6.17}}, "before the top": {"distances_Å": {"M–X": 1.97, "M–Y": 2.34, "Y–H": 1.03, "X–H": 2.75}, "Bader_charges": {"M": 2.69, "X": -1.18, "Y": -1.31, "H": 0.48}, "Y's_neighbours_Å": "H 1.02, H 1.03, H 1.03, Zr 2.34", "other_bonds_changed": {"made": {"O–Zr": 1}}, "gap_at_Γ_eV": {"r²SCAN+rVV10": 4.18, "PBE0-D3(BJ)": 6.17}}, "top": {"distances_Å": {"M–X": 2.23, "M–Y": 2.15, "Y–H": 1.51, "X–H": 1.09}, "Bader_charges": {"M": 2.69, "X": -1.29, "Y": -1.36, "H": 0.61}, "other_bonds_changed": {"made": {"O–Zr": 1}, "parted": {"O–Zr(M)": 1}}, "gap_at_Γ_eV": {"r²SCAN+rVV10": 3.31, "PBE0-D3(BJ)": 5.13}}, "products": {"distances_Å": {"M–X": 2.16, "M–Y": 2.04, "Y–H": 3.33, "X–H": 0.98}, "Bader_charges": {"M": 2.68, "X": -1.34, "Y": -1.4, "H": 0.67}, "Y's_neighbours_Å": "H 1.02, H 1.02, Zr 2.04", "other_bonds_changed": {"made": {"O–Zr": 1}, "parted": {"O–Zr(M)": 1}}, "gap_at_Γ_eV": {"r²SCAN+rVV10": 3.17, "PBE0-D3(BJ)": 4.96}}, "atoms_about_M_at_the_top_Å": "Zr(M) 0.00 0.00 0.00; O -1.84 0.58 0.61; O 0.43 -2.05 0.23; O 1.46 1.26 0.95; N(Y) -0.36 -0.76 -1.98; O(X) 1.83 0.12 -1.27; O -0.63 1.77 -1.22; H(H) 1.09 -0.34 -1.93; O -0.65 -0.40 2.60; H -0.85 -0.19 -2.67; H -0.41 -1.73 -2.28; O 2.64 -1.00 1.23; Zr 3.30 0.46 0.02; O 3.04 1.89 -3.21; O 4.66 0.02 -1.80", "rates": {"25 °C": {"log10_prefactor_per_s": 14.9, "log10_rate_once_there_per_s": -6.7, "log10_rate_at_1_bar_per_s": -6.7, "its_range_over_the_methods": [-6.8, -6.5], "free_energy_of_reaction_eV": 0.03}, "400 °C": {"log10_prefactor_per_s": 13.6, "log10_rate_once_there_per_s": 4.1, "log10_rate_at_1_bar_per_s": 4.0, "its_range_over_the_methods": [2.7, 4.0], "free_energy_of_reaction_eV": 0.59}, "900 °C": {"log10_prefactor_per_s": 13.3, "log10_rate_once_there_per_s": 7.8, "log10_rate_at_1_bar_per_s": 5.2, "its_range_over_the_methods": [3.9, 5.2], "free_energy_of_reaction_eV": 1.27}}}}], "run_times": ["r²SCAN+rVV10 relaxation of the film alone, in VASP, 3 runs (108 atoms): 262 to 755 s each on 16 vCPUs (AMD EPYC, Intel Xeon).", "a search for the reaction's paths with the learned potential PET-MAD and D3(BJ), 3 runs (112 atoms): 5,287 to 6,100 s each on 8 vCPUs (AMD EPYC, Intel Xeon).", "r²SCAN+rVV10 search for the saddle and its two sides, in VASP, with the learned potential PET-MAD choosing the steps, 5 runs (112 atoms): 1,828 to 3,726 s each on 16 vCPUs (AMD EPYC, Intel Xeon).", "r²SCAN+rVV10 relaxation of the products, in VASP, with the learned potential PET-MAD choosing the steps, 5 runs (112 atoms): 223 to 375 s each on 16 vCPUs (AMD EPYC, Intel Xeon).", "single points in r²SCAN+rVV10, then rev-vdW-DF2, then r²SCAN, then PBE0-D3(BJ), in VASP, 18 runs (4 to 112 atoms): 165 to 3,962 s each on 16 vCPUs (AMD EPYC, Intel Xeon).", "r²SCAN+rVV10 vibrations of the reacting atoms, by finite differences, in VASP, 20 runs (108 to 112 atoms): 897 to 4,725 s each on 16 vCPUs (AMD EPYC, Intel Xeon).", "r²SCAN+rVV10 single points with no spin, opposed spins and as a triplet, in VASP, 10 runs (112 atoms): 594 to 1,678 s each on 16 vCPUs (AMD EPYC, Intel Xeon).", "r²SCAN+rVV10 relaxation of the film once the gas is taken out, in VASP, with the learned potential PET-MAD choosing the steps, 5 runs (108 atoms): 281 to 1,006 s each on 16 vCPUs (AMD EPYC).", "r²SCAN+rVV10 relaxation and vibrations of the free gas, in VASP (4 atoms): 650 s on 16 vCPUs (Intel Xeon)."]}